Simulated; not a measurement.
{"material": "amorphous Hf₆₃Ti₁₉Al₁₈ oxide", "family": "amorphous high-κ oxides", "design": {"base": "Hf", "second": "Al", "second_percent": 18, "third": "Ti", "third_percent": 19, "fourth": null, "fourth_percent": 0, "nitrogen": 0}, "nominal_atomic_percent": {"Al": 6.19, "Hf": 21.65, "O": 65.64, "Ti": 6.53}, "method": "One cell of this glass, which learned potentials quenched from the melt and DFT then relaxed. One cell's values scatter about the glass's. Springs kept the hot anions from pairing. So fast a quench leaves more disorder than a real glass has, and the composition may really crystallise or unmix. VASP then calculated the cells in r²SCAN+rVV10 at one k-point, without spin. A cell counts as relaxed if no force is over 0.15 eV/Å. A learned potential proposes how the ions follow a strain or a field, and directions in which it slides are pinned. That can leave one cell's modulus a fifth too high. The moduli are Voigt's averages, an upper bound. Neighbours are counted within 1.32 times the cation's usual distance to its three nearest anions, and their means are over the cations. The mean bond length averages each kind of bond's median. The formation energy is from the elements' crystals and molecules, whose runs had their own cutoff and k-meshes, with no correction. The electrons' responses are plain r²SCAN's. The spectrum is of independent electrons on a finer mesh, with the empty bands raised by HSE06's shift. Tauc's line is fitted where α is 30,000 to 200,000 per cm, and no gap is given where it ends well below the cells' lowest transitions. The index is at 633 nm, from ε∞ in a finite field, with that spectrum's dispersion.", "check_against_measurements": {"summary": "Against measurements on dense films and bulk glasses of oxides and oxynitrides, this method's mean error, and its root-mean-square error in a change, were: density 1% low and 5% (45 cases); Young's modulus 18% low and 21% (29 cases); index 1% high and 3% (34 cases); dielectric constant κ 3% low and 37% (76 cases); Tauc gap 13% low and 23% (31 cases, and 1 with no value). Over amorphous materials of all sorts, they were 1% high and 2% for 50 bond lengths, and 1% high and 13% for 53 coordination numbers. No formation energy or thermal conductivity was compared.", "properties": {"density": {"bar": "met", "least_change_taken_as_resolved": "12%"}, "Young's modulus": {"bar": "missed, with an error in a change of 21% (23% among films), against a bar of 11% and 64% for predicting no change", "least_change_taken_as_resolved": "26%"}, "refractive index": {"bar": "missed, with an error in a change of 4.1% among films, against a bar of 3.5% and 19% for predicting no change", "least_change_taken_as_resolved": "7%"}, "dielectric constant κ": {"bar": "missed, with an error in a change of 37% (45% among films), against a bar of 15% and 90% for predicting no change", "least_change_taken_as_resolved": "57%"}, "Tauc gap": {"bar": "missed, with an error in a change of 23%, against a bar of 9% and 39% for predicting no change", "least_change_taken_as_resolved": "26%"}, "mean bond length": {"bar": "missed, with an error in a change of 2.7% among films, against a bar of 2% and 22% for predicting no change", "least_change_taken_as_resolved": "4%"}, "mean coordination number": {"bar": "missed, with an error in a change of 13% (15% among films), against a bar of 10% and 69% for predicting no change", "least_change_taken_as_resolved": "17%"}}}, "atoms_in_the_cell": {"Al": 6, "Hf": 21, "O": 65, "Ti": 7}, "density_g_per_cm3": 7.659, "youngs_modulus_gpa": 163.779, "mean_coordination": 6.088, "mean_bond_length_angstrom": 2.039, "formation_energy_ev_per_atom": -3.567, "static_dielectric_constant": 17.743, "refractive_index": 2.102, "tauc_gap_ev": 4.374, "bulk_modulus_gpa": 143.552, "shear_modulus_gpa": 62.518, "electronic_dielectric_constant": 4.273, "hse06_gap_between_levels_at_gamma_ev": 4.239, "failures": [], "structure_from_the_learned_potential": {"cubic_cell_side_angstrom": 10.476, "positions_angstrom": {"Al": [[2.447, 5.852, 6.064], [3.794, 1.352, 6.243], [6.618, 0.398, 4.597], [1.076, 0.563, 6.117], [1.352, 9.779, 1.943], [7.57, 5.43, 7.281]], "Hf": [[7.906, 8.441, 6.042], [5.402, 3.598, 5.283], [0.504, 9.269, 9.26], [4.031, 1.292, 2.669], [7.81, 6.586, 10.227], [7.551, 5.817, 2.939], [3.204, 7.25, 1.563], [3.644, 9.943, 9.886], [6.363, 8.922, 2.03], [9.013, 0.821, 7.596], [4.669, 6.554, 8.171], [1.804, 5.971, 9.296], [9.161, 1.194, 1.232], [5.233, 6.666, 4.752], [10.224, 7.26, 1.601], [1.875, 2.104, 0.262], [0.933, 3.307, 7.536], [9.896, 6.153, 5.419], [8.847, 2.747, 4.711], [2.177, 8.641, 4.504], [7.305, 9.951, 9.678]], "O": [[9.88, 2.503, 8.661], [0.043, 3.126, 0.922], [5.543, 0.364, 9.883], [9.301, 0.184, 9.709], [3.726, 7.348, 6.31], [4.075, 0.464, 7.923], [3.524, 1.009, 0.703], [7.465, 9.332, 3.927], [9.597, 8.233, 4.942], [0.596, 10.27, 4.604], [7.508, 6.662, 4.822], [0.15, 4.922, 8.794], [1.437, 7.709, 8.481], [0.893, 4.806, 6.161], [6.628, 6.577, 8.517], [5.58, 0.107, 3.092], [8.13, 7.438, 1.787], [1.93, 8.953, 0.405], [5.474, 2.682, 2.023], [1.47, 5.122, 3.038], [10.137, 1.931, 6.226], [8.034, 4.721, 8.939], [3.734, 6.499, 9.96], [4.828, 2.66, 7.003], [3.952, 2.311, 4.517], [2.086, 3.343, 9.22], [5.25, 0.224, 5.773], [7.189, 1.406, 8.249], [6.712, 5.295, 0.976], [9.63, 7.876, 10.173], [1.305, 7.066, 5.396], [1.427, 6.358, 0.739], [1.833, 0.418, 9.368], [5.891, 8.266, 6.011], [2.993, 5.356, 7.692], [8.899, 1.134, 3.263], [9.695, 6.032, 3.324], [5.352, 3.21, 9.69], [6.827, 2.223, 4.819], [7.622, 10.381, 1.18], [2.78, 9.996, 5.948], [5.911, 7.202, 2.905], [8.551, 4.376, 5.984], [2.128, 1.928, 6.571], [3.883, 5.431, 2.031], [2.637, 2.852, 2.081], [4.433, 8.823, 1.101], [6.67, 8.266, 10.456], [0.216, 10.112, 7.393], [0.168, 3.096, 3.837], [5.834, 5.271, 6.559], [9.367, 5.409, 0.751], [9.979, 9.334, 2.23], [1.453, 8.021, 2.653], [8.436, 3.906, 3.019], [3.693, 7.667, 3.713], [3.632, 5.047, 4.934], [8.028, 2.692, 0.392], [2.65, 10.28, 3.051], [8.241, 0.171, 5.721], [5.947, 4.864, 3.869], [4.533, 8.575, 8.47], [0.669, 0.771, 1.251], [8.009, 9.326, 7.89], [8.795, 6.776, 7.008]], "Ti": [[6.33, 3.476, 0.733], [3.031, 4.354, 3.118], [9.41, 3.955, 9.85], [5.454, 1.801, 8.566], [9.373, 9.837, 3.909], [10.333, 4.215, 2.532], [4.43, 9.268, 6.74]]}}, "structure_relaxed_by_dft": {"cubic_cell_side_angstrom": 10.464, "positions_angstrom": {"Al": [[2.417, 5.846, 6.028], [3.798, 1.349, 6.231], [6.625, 0.399, 4.59], [1.087, 0.576, 6.1], [1.345, 9.771, 1.963], [7.544, 5.418, 7.273]], "Hf": [[7.883, 8.43, 6.059], [5.396, 3.591, 5.279], [0.501, 9.242, 9.251], [4.02, 1.285, 2.664], [7.799, 6.581, 10.22], [7.531, 5.809, 2.943], [3.194, 7.252, 1.55], [3.636, 9.932, 9.891], [6.362, 8.91, 2.032], [9.028, 0.826, 7.602], [4.658, 6.559, 8.146], [1.818, 5.919, 9.297], [9.166, 1.176, 1.237], [5.217, 6.662, 4.742], [10.209, 7.258, 1.613], [1.875, 2.098, 0.247], [0.93, 3.317, 7.515], [9.865, 6.158, 5.404], [8.845, 2.744, 4.69], [2.197, 8.628, 4.506], [7.314, 9.934, 9.672]], "O": [[9.887, 2.501, 8.645], [0.039, 3.109, 0.899], [5.538, 0.335, 9.85], [9.32, 0.198, 9.718], [3.664, 7.385, 6.251], [4.067, 0.464, 7.909], [3.547, 1.034, 0.692], [7.442, 9.302, 3.944], [9.568, 8.223, 4.947], [0.59, 10.246, 4.601], [7.494, 6.658, 4.824], [0.132, 4.93, 8.762], [1.432, 7.676, 8.486], [0.878, 4.793, 6.121], [6.612, 6.565, 8.517], [5.587, 0.118, 3.084], [8.116, 7.427, 1.789], [1.924, 8.956, 0.417], [5.473, 2.686, 2.031], [1.448, 5.138, 2.985], [10.133, 1.929, 6.204], [8.003, 4.699, 8.923], [3.738, 6.49, 9.943], [4.855, 2.636, 6.994], [3.963, 2.275, 4.527], [2.08, 3.408, 9.228], [5.264, 0.194, 5.772], [7.199, 1.385, 8.261], [6.717, 5.285, 0.986], [9.597, 7.883, 10.172], [1.28, 7.05, 5.347], [1.418, 6.376, 0.731], [1.837, 0.429, 9.366], [5.869, 8.198, 6.091], [2.986, 5.377, 7.649], [8.866, 1.119, 3.272], [9.671, 6.022, 3.319], [5.351, 3.198, 9.687], [6.831, 2.215, 4.82], [7.611, 10.369, 1.178], [2.783, 10.035, 5.921], [5.903, 7.195, 2.904], [8.524, 4.362, 5.972], [2.138, 1.946, 6.571], [3.87, 5.417, 2.002], [2.633, 2.85, 2.082], [4.422, 8.827, 1.107], [6.656, 8.252, 10.445], [0.247, 10.118, 7.394], [0.186, 3.062, 3.801], [5.808, 5.272, 6.548], [9.369, 5.401, 0.736], [9.957, 9.334, 2.221], [1.439, 8.026, 2.665], [8.436, 3.899, 3.017], [3.681, 7.641, 3.669], [3.617, 5.045, 4.912], [8.024, 2.677, 0.403], [2.661, 10.261, 3.054], [8.231, 0.151, 5.725], [5.935, 4.859, 3.869], [4.493, 8.564, 8.463], [0.693, 0.786, 1.287], [8.065, 9.307, 7.905], [8.767, 6.763, 7.009]], "Ti": [[6.338, 3.468, 0.736], [3.012, 4.361, 3.093], [9.395, 3.96, 9.829], [5.462, 1.786, 8.567], [9.357, 9.815, 3.917], [10.328, 4.196, 2.509], [4.41, 9.267, 6.74]]}}, "run_times": ["melt and quench on the learned potential PET-MAD-S 1.6 (with VASP's single points, to correct its pressure), 6 runs (96 to 102 atoms): 5,588 to 12,072 s each on 4 vCPUs (AMD EPYC).", "r²SCAN+rVV10 relaxation in VASP, 6 runs (96 to 102 atoms): 594 to 2,069 s each on 16 vCPUs (AMD EPYC, Intel Xeon).", "r²SCAN response to a field in VASP, 4 runs (96 to 102 atoms): 815 to 1,773 s each on 16 vCPUs (AMD EPYC, Intel Xeon).", "r²SCAN+rVV10 force constants in VASP, 4 runs (96 to 102 atoms): 577 to 1,248 s each on 16 vCPUs (AMD EPYC, Intel Xeon).", "r²SCAN+rVV10 elastic constants in VASP, 6 runs (96 to 102 atoms): 870 to 1,799 s each on 16 vCPUs (AMD EPYC, Intel Xeon).", "HSE06 levels in VASP, 4 runs (96 to 102 atoms): 182 to 347 s each on 16 vCPUs (AMD EPYC, Intel Xeon).", "r²SCAN optical spectrum in VASP, 4 runs (96 to 102 atoms): 507 to 1,001 s each on 16 vCPUs (AMD EPYC, Intel Xeon)."]}